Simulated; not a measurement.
{"formula": "ScPd2Si3", "space_group": "C2/m", "property": "electric field gradients and quadrupole couplings", "method": {"name": "r²SCAN", "program": "our DFT code", "known_error": "In our tests on 74 crystals, 83 quadrupole couplings of various elements lay typically 10% from the measured ones, and within 25% four times in five, though small ones can be far off."}, "notes": ["The gradients are for atoms at rest. Vzz is the tensor's principal value of largest size. A coupling is the size of eQVzz/h, for the isotope's tabulated quadrupole moment Q (Stone, IAEA, INDC(NDS)-0833, 2021). A site's number counts its element's sites in the structure's order."], "caution": "Some of these results are doubtful; see the notes after them.", "structure": {"cell": {"a": 5.621, "b": 5.647, "c": 12.664, "beta": 102.92}, "sites": [["Sc", "4i", 0.1519, 0, 0.7949], ["Pd", "4g", 0, 0.2507, 0], ["Pd", "4i", 0.4175, 0, 0.3036], ["Si", "4i", 0.307, 0, 0.1145], ["Si", "8j", 0.1759, 0.2171, 0.4067]], "relaxed_in": "r²SCAN", "starting_structure": "a calculated one from the Alexandria database"}, "values": {"sites": {"Sc": {"Vzz_1e21_V_per_m2": 0.71, "asymmetry": 0.33, "Vzz_axis": "at 72° to its shortest bond (to Pd)", "isotope": "45Sc", "quadrupole_coupling_size_MHz": 3.8, "highest_NQR_line_MHz": 0.805}, "Pd1": {"Vzz_1e21_V_per_m2": null}, "Pd2": {"Vzz_1e21_V_per_m2": -3.82, "asymmetry": 1.0, "isotope": "105Pd", "quadrupole_coupling_size_MHz": 60.9, "highest_NQR_line_MHz": 16.1}, "Si1": {"Vzz_1e21_V_per_m2": -1.6, "asymmetry": 0.14}, "Si2": {"Vzz_1e21_V_per_m2": 3.49, "asymmetry": 0.48}}}, "ground_state": {"method": "r²SCAN", "program": "our DFT code", "energy_above_hull_meV_per_atom": 71, "magnetic_order": "none"}, "notes_on_the_results": {"notes": ["In 10²¹ V/m², Vzz comes out as +0.21 (asymmetry 0.47) at Pd1. That isn't given as a value, since it changes much with the k-points.", "The gradient at Pd2 is what is left of large parts that cancel. In our repeats of gradients over 0.3 × 10²¹ V/m² that passed our other checks, our DFT code's and VASP's sizes differed by over a quarter at 3 of 36 sites of Pd and 12 of 55 of Pt.", "At Pd2, Si1 and Si2, a coarser mesh of k-points may change the gradient by up to a quarter, or by 0.04 × 10²¹ V/m² where it is small.", "Where the asymmetry is near 1, Vzz's sign and axis say little."]}, "run_times": {"this_property": ["Our DFT code, r²SCAN single point with electric field gradients, 2 runs (12 atoms): 9 s (540 k-points) and 22 s (1,152 k-points) on 16 vCPUs (AMD EPYC)."]}}